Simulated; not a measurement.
{"formula": "AgCo(SeO4)2", "space_group": "C2/m", "property": "lattice thermal conductivity", "of": {"temperature_K": 300}, "method": {"name": "harmonic phonons by finite displacements in r²SCAN+U", "program": "Our DFT code for the forces and phonopy 4.13 for the interpolation, with our own scripts for the force constants and sums", "known_error": "In our tests of r²SCAN, 11 of 136 crystals with a measured structure had an imaginary mode, and in 7 crystals whose lowest mode was at 20i to 73i cm⁻¹, VASP's lay within 9 cm⁻¹ of it."}, "notes": ["Wavevectors q are in the reciprocal axes of the conventional cell.", "The remaining notes are on the crystal's structure and ground state.", "r²SCAN+U can choose the wrong magnetic order, or give one to a crystal that really has none."], "caution": "Some of these results are doubtful; see the notes after them.", "structure": {"cell": {"a": 8.235, "b": 5.525, "c": 7.002, "beta": 92.13}, "sites": [["Ag", "2a", 0, 0, 0], ["Co", "2c", 0, 0, 0.5], ["Se", "4i", 0.3514, 0, 0.2698], ["O", "4i", 0.2392, 0, 0.4572], ["O", "4i", 0.2542, 0, 0.0595], ["O", "8j", 0.0306, 0.2556, 0.7232]], "relaxed_in": "r²SCAN+U (U = 2.3 eV on Co)", "starting_structure": "a calculated one, made by putting other elements into a structure from the Materials Project or the Crystallography Open Database and relaxing it with the learned potential PET-OMat"}, "values": {"conductivity_W_per_m_K": null}, "ground_state": {"method": "r²SCAN+U", "program": "our DFT code", "energy_above_hull_meV_per_atom": 4, "magnetic_order": "antiferromagnetic"}, "notes_on_the_results": {"notes": ["No conductivity was calculated, since the Boltzmann equation needs every phonon to be real.", "There are imaginary modes at 2 of the 6 wavevectors that were calculated. The lowest calculated mode is 36i cm⁻¹ at the zone-boundary point q = (1, 0, 0). It has 88% of its kinetic energy on O and 12% on Se. O moves furthest. So the crystal would distort at 0 K, unless zero-point motion prevents it. Heat can make such a structure stable, which harmonic phonons can't show.", "The remaining notes are on the crystal's structure and ground state.", "The crystal has moments on Ag, which has no U, and in our tests on such compounds the gap in r²SCAN+U was typically a third of HSE06's."]}, "run_times": {"this_property": ["Our DFT code, r²SCAN+U single point, 101 runs (spin-polarised): from 29 s (24 atoms, 192 k-points) to 5.5 min (48 atoms, 96 k-points) on 16 vCPUs, summing to 4.3 h.", "Our DFT code, PBEsol+U single point, 4 runs (24 atoms, spin-polarised): from 10 s (18 k-points, light settings) to 18 s (32 k-points) on 4 vCPUs (AMD EPYC), summing to 55 s.", "Our DFT code, PBEsol+U single point, 2 runs (24 atoms, spin-polarised): 19 s (128 k-points) and 34 s (280 k-points) on 16 vCPUs (AMD EPYC).", "Our DFT code, PBEsol+U search for the lowest filling of the orbitals, 2 runs (24 atoms, 12 k-points, spin-polarised, light settings): 9 to 67 s each on 4 vCPUs (AMD EPYC).", "Our DFT code, PBEsol+U relaxation, 2 runs (24 atoms, spin-polarised): 47 s (72 k-points, 13 steps) and 74 s (280 k-points, 11 steps) on 16 vCPUs (AMD EPYC).", "Our DFT code, PBEsol+U single point with band energies, 3 runs (24 atoms, 280 k-points, spin-polarised): from 29 s (bands at 20 k-points) to 39 s (bands at 134 k-points) on 16 vCPUs (AMD EPYC), summing to 1.8 min.", "Our DFT code, PBEsol+U DFPT permittivity and Born charges with their ground state (24 atoms, 120 k-points, further k-points of its own for the field's response, spin-polarised): 7.5 min on 16 vCPUs (AMD EPYC).", "phonopy, phonon spectrum and thermal properties from given force constants (12 atoms): 4 s on 4 vCPUs (AMD EPYC).", "phonopy, phonon density of states from given force constants (12 atoms): 4 s on 4 vCPUs (AMD EPYC).", "Together these used 72 vCPU-hours."]}}